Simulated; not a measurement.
{"formula": "BaIrGa3", "space_group": "Pm-3m", "property": "Mössbauer parameters", "of": {"nucleus": "193Ir"}, "method": {"name": "r²SCAN", "program": "dft", "known_error": "In our tests its isomer shifts missed 7 measured ones by 0.12 mm/s on average, of a range of 2.5, but none was in an alloy."}, "notes": ["The parameters are for atoms at rest. They are calculated with harder PAW data than usual. Velocities are for the γ ray of 73 keV.", "The isomer shift is against Ir metal, from the density at the nucleus by a straight line that is fitted to the measured shifts of 7 sites. So few sites make the known error itself unsure, and five of them are complex ions, which we calculated in salts of our own choice.", "The values leave out spin–orbit coupling."], "caution": "The crystal's structure or ground state is in some doubt; see the notes after the results.", "values": {"sites": {"Ir": {"isomer_shift_mm_per_s": 0.05, "quadrupole_splitting_mm_per_s": 0}}}, "structure": {"cell": {"a": 4.848}, "sites": [["Ba", "1a", 0, 0, 0], ["Ir", "1b", 0.5, 0.5, 0.5], ["Ga", "3c", 0, 0.5, 0.5]], "relaxed_in": "r²SCAN", "starting_structure": "a calculated one from the Alexandria database"}, "ground_state": {"method": "r²SCAN", "program": "dft", "energy_above_hull_meV_per_atom": 60, "magnetic_order": "none"}, "notes_on_the_results": {"notes": ["By Löwdin's projections, Ir's d orbitals hold 8.08 electrons. These counts move charge from anions to cations, so they compare only between sites with like neighbours, and to about 0.03 electron.", "The remaining notes are on the crystal's structure and ground state.", "Another structure of this formula, one from OQMD in space group Imma, lies 60 meV per atom below the crystal."]}, "run_times": {"this_property": ["r²SCAN single point with electric field gradients, 2 runs (5 atoms, 800 eV cutoff): 42 s (13×13×13 k-mesh) and 77 s (3,456 k-points) on 4 vCPUs (Intel Xeon).", "r²SCAN single point (5 atoms, 864 k-points): 6 s on 4 vCPUs (AMD EPYC).", "Together these used 8.3 vCPU-minutes."]}}